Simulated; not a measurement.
{"material": "amorphous W₆₂Ta₂₇Ni₁₁", "nominal_atomic_percent": {"Ni": 11.0, "Ta": 27.0, "W": 62.0}, "how_its_cells_were_made": "The learned potential PET-MAD-S 1.6 cooled 6 melts of about 100 atoms (starting temperature 3000 to 3600 K) at 24 to 210 K/ps, with its pressure corrected to DFT's, to 45% of their starting temperature, and then to 300 K in a few ps. VASP, in r²SCAN at one k-point, without spin, then relaxed each glass's atoms and volume at 0 K. So fast a quench leaves more disorder than a real glass has, and the composition may really crystallise or unmix.", "cells": 6, "density": {"method": "The volume that VASP's r²SCAN gave after the learned potential's quench.", "known_error": "Against 31 measured amorphous metals it was 3% high on average, and its root-mean-square error in a change was 9%.", "g_per_cm3": 17.2}, "resistivity": {"method": "Calculated by the Kubo–Greenwood formula, in r²SCAN without spin, by our plane-wave PAW DFT code, at 500 eV on a shifted 3×3×3 mesh. The formula's delta function is broadened to a half-width of 0.1 eV at 1/e of its height. The cells' conductivities are averaged over the axes and then over the cells. The structure is VASP's relaxed one, with no thermal motion, so the temperature enters only by the Fermi function. Spin–orbit coupling, localisation beyond the cell, and a real sample's impurities, voids and surfaces are left out.", "known_error": "It narrowly missed our bar on 93 measured amorphous metals with under 40% of Mn, Fe and Co. It was about 10% low on average, and the root-mean-square error of the logarithm was 26% (32% among films), against 53% for one constant. By a split made afterwards, the 71 that are based on transition metals give 21% against 28%, with 83% of clearly different pairs in the right order, where our bar is 85%. All ten that measure over 300 µΩ cm came out at 0.4 to 0.7 of that. Only one of the 93 held nitrogen, and none was a boride or phosphide of an early transition metal.", "numerical_tests": "In tests on other cells, a 4×4×4 mesh moved seven resistivities by −2 to +7%. In PBEsol, 200 atoms moved three glasses' by about 1%, and raised a better conductor's by 19%. Our own sum on VASP's matrix elements agreed within 3% in three cells, in r²SCAN and PBEsol.", "cautions": ["Some of these results are doubtful; see the notes after them."], "at_300_k_microohm_cm": 140.0, "its_standard_error_over_the_cells": 2.0, "by_cell_microohm_cm": {"1": 135.0, "2": 134.0, "3": 144.0, "4": 142.0, "5": 145.0, "6": 138.0}, "at_other_broadenings_microohm_cm": {"0.05 eV": 145.0, "0.2 eV": 136.0, "0.4 eV": 133.0}, "notes_on_the_results": {"cautions": ["In cell 2, Bragg reflections are stronger than in most of our glasses, and such partial order can lower the resistivity.", "In cells 3, 4 and 5, the program found no broadening at which the conductivity is level at 300 K.", "Among the checked alloys that were calculated at 100 to 200 µΩ cm, one constant did as well as this method (22%), so a small difference from another such alloy may not be real."]}}, "thermal_conductivity": {"method": "The electrons' part is from the same Kubo–Greenwood sums, in r²SCAN without spin, by our plane-wave PAW DFT code. The vibrations' part is by the harmonic theory of Allen and Feldman, in r²SCAN without spin, by our plane-wave PAW DFT code. That relaxed the atoms of cells 1 and 2 again, and found the force constants by perturbation theory, at 500 eV and Γ with the levels smeared by 0.2 eV. They were interpolated to 4×4×4 wavevectors, and the theory's delta function was given a standard deviation of 0.44 to 0.46 meV. The structure is frozen at every temperature. Anharmonicity and the long free paths of sound waves are left out.", "known_error": "It failed our check on 17 totals from laboratories, with a root-mean-square error of the logarithm of 44%, against 42% for a guess from one resistivity for all. Without one paper's three Fe–Sn films, whose values are indirect, those are 27 and 39%. By a split made afterwards, the seven non-magnetic ones, all bulk glasses of Zr or Pd, give 9 and 15%, but are too few to judge by. The electrons' part has the resistivity's error. In five non-magnetic glasses the vibrations' part was 0.4 to 0.8 of what the measured total leaves after the Wiedemann–Franz law. Only room temperature was compared.", "total_at_300_k_w_per_m_k": 5.84, "electrons_part_at_300_k_w_per_m_k": 5.25, "their_lorenz_number_v2_per_k2": 2.44e-08, "vibrations_part_at_300_k_w_per_m_k": 0.59, "total_by_temperature_w_per_m_k": {"100 K": 2.24, "150 K": 3.18, "200 K": 4.08, "250 K": 4.96, "300 K": 5.84, "400 K": 7.6, "500 K": 9.37, "600 K": 11.2}}, "thermopower": {"method": "The same Kubo–Greenwood sums, in r²SCAN without spin, by our plane-wave PAW DFT code.", "known_error": "It isn't converged in the mesh or the broadening, and halving or doubling that flipped its sign in about a third of 270 alloys. In three papers' nine glasses, eight of them based on Ca or Ga, its sign was right, and its root-mean-square error was 4 µV/K, against 6 for guessing zero. It didn't follow their changes with composition.", "at_300_k_microvolt_per_k": 0.2, "its_standard_error_over_the_cells": 0.9, "at_other_broadenings_microvolt_per_k": {"0.05 eV": -2.2, "0.2 eV": 2.0}}, "density_of_states": {"method": "Our sums over the same levels, in r²SCAN without spin, by our plane-wave PAW DFT code, each broadened by exp(−x²/s²) with s = 0.15 eV, and counting both spins.", "known_error": "It wasn't checked against measurements. A measured Sommerfeld coefficient is larger than the bare one, by the electrons' coupling to vibrations and spins.", "at_the_fermi_level_per_ev_and_atom": 0.76, "bare_sommerfeld_coefficient_mj_per_k2_and_mole_of_atoms": 1.8, "by_depth_below_the_fermi_level_per_ev_and_atom": {"0.5 eV": 0.9, "1 eV": 1.01, "1.5 eV": 1.15, "2 eV": 1.31, "2.5 eV": 1.46, "3 eV": 1.42, "3.5 eV": 1.03, "4 eV": 0.67, "4.5 eV": 0.72, "5 eV": 0.91, "5.5 eV": 0.56, "6 eV": 0.24, "6.5 eV": 0.13, "7 eV": 0.15, "7.5 eV": 0.07, "8 eV": 0.08}}, "thermodynamics": {"method": "Our harmonic sums over the modes of cells 1 and 2, in r²SCAN without spin, by our plane-wave PAW DFT code, at constant volume and with no part for electrons or spins.", "known_error": "They weren't checked against measurements. They leave out anharmonicity, expansion, the glass transition and the configurational entropy.", "heat_capacity_j_per_g_k": {"100 K": 0.105, "150 K": 0.126, "200 K": 0.134, "250 K": 0.139, "300 K": 0.141, "400 K": 0.144, "500 K": 0.145, "600 K": 0.146}, "vibrational_entropy_at_300_k_j_per_k_and_mole_of_atoms": 37.8, "zero_point_energy_mev_per_atom": 25.9}, "notes_on_the_results": {"remarks": ["2 of the 6 melts showed Bragg peaks at first, and ended amorphous only when cooled again, faster."]}, "run_times": ["r²SCAN ground state and Kubo–Greenwood sums in our DFT code, 6 runs (97 to 103 atoms): 290 to 416 s each on 16 vCPUs (AMD EPYC).", "r²SCAN relaxation, perturbation theory and Allen–Feldman sums in our DFT code, 2 runs (97 to 103 atoms): 836 to 891 s each on 16 vCPUs (AMD EPYC)."]}